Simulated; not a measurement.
{"formula": "CaAlF5", "space_group": "C2/c", "property": "point defect", "of": {"defect": "O on F's site", "site": ["F", "4e", 0, 0.0598, 0.25]}, "method": {"name": "HSE06 supercell at one k-point, with the atoms held where r²SCAN left them after a search in PBEsol, and corrected for its size", "program": "VASP 6.6.1, with our DFT code for the band gap and the permittivities, and pydefect 0.10.1 for the correction", "known_error": "Only two deep acceptors' levels were checked, which were 0.06 and 0.13 eV deeper than measured."}, "notes": ["Charges from +1 to −1 were calculated, in a supercell of 70 atoms whose images lie 9.7 Å apart. There, at one mean-value k-point, away from Γ, VASP relaxed twelve defect structures with PBEsol, and then, with r²SCAN, the best at each charge that the defect held. A relaxation stops, often at its first step in the second functional, once it is predicted to gain under 4 meV more in the first or 8 meV in the second, and that gain is counted. One that runs out of steps may have up to 50 meV left. The size correction (after Kumagai and Oba) uses a static permittivity of 4.4 to 6.6 by axis. Of three sites it is on the one that is lowest at a charge of −1, by 0.71 and 1.46 eV in PBEsol. Its other charges were started only there, and on another site its levels may differ.", "Only the nearest neighbours are listed, so longer bonds may be left out.", "The remaining notes are on the crystal's structure and ground state.", "The gap of a halide in r²SCAN is typically 25 to 35% too narrow, by our tests."], "caution": "Some of these results are doubtful; see the notes after them.", "values": {"host_band_gap_eV": 9.63, "stable_charges": [1, 0, -1], "transition_levels": [{"charges": "+1/0", "above_valence_band_eV": 1.32, "below_conduction_band_eV": 8.32}, {"charges": "0/-1", "above_valence_band_eV": 4.09, "below_conduction_band_eV": 5.54}]}, "structure": {"cell": {"a": 8.722, "b": 6.311, "c": 7.324, "beta": 114.95}, "sites": [["Ca", "4e", 0, 0.4553, 0.25], ["Al", "4a", 0, 0, 0], ["F", "4e", 0, 0.0598, 0.25], ["F", "8f", 0.0123, 0.2836, 0.9725], ["F", "8f", 0.2219, 0.0188, 0.6139]], "relaxed_in": "r²SCAN", "starting_structure": "a measured one from the Crystallography Open Database"}, "ground_state": {"method": "r²SCAN", "program": "our DFT code", "energy_above_hull_meV_per_atom": 5, "magnetic_order": "none"}, "notes_on_the_results": {"notes": ["VASP then ran HSE06 on three of the defect's structures and on the perfect cell, with the atoms held. Those are the states that were stable in r²SCAN or might become so, and the hybrid hasn't tested any other charge. The valence-band top is the perfect cell's highest level, moved by r²SCAN's step from its k-point to the true top, and the gap of 9.6 eV is HSE06's by our DFT code.", "As the Fermi level rises through the gap, the defect's charge goes from +1 to 0, then −1. (+1/0) lies 1.32 eV above the valence-band top and 8.32 eV below the conduction-band bottom. (0/−1) lies 4.09 eV above the valence-band top and 5.54 eV below the conduction-band bottom.", "Counting from the valence-band top, the study from r²SCAN's energies, in the same gap, has (+1/0) at 1.18 eV; (0/−1) at 4.08 eV.", "At a charge of −1, it has 2 Al at 1.75 Å and 1 Ca at 2.25 Å, where F had 2 Al at 1.87 Å and 1 Ca at 2.50 Å. At a charge of 0, with one unpaired electron and 89% of the atoms' spin on one O, it has 2 Al at 1.88 Å and 1 Ca at 2.51 Å, where F had 2 Al at 1.87 Å and 1 Ca at 2.50 Å. At a charge of +1, it has 1 F at 1.50 Å, 2 Al at 1.91 to 2.00 Å and 1 Ca at 2.62 Å, where F had 2 Al at 1.87 Å and 1 Ca at 2.50 Å, and one F atom has moved 1.2 Å towards the defect's site.", "At a charge of +1, HSE06 leaves a force of 1.0 eV/Å, net of any in the perfect cell, on an atom, so that state might gain up to some tenths of an eV by relaxing.", "In the study in r²SCAN, the last hole at a charge of +1 is bound hardly more deeply, if at all, than one that traps itself in the perfect crystal, which gains 1.73 eV with its self-interaction avoided. So it may belong or pass to the host, and that charge may not be stable. HSE06 often makes so wide a gap too narrow, by a few tenths of an eV or, in the widest, by over 2 eV, so levels may lie further from one edge or both than is given, and one just inside the true gap may be missed."]}, "run_times": {"this_property": ["Our DFT code, r²SCAN single point (14 atoms, 60 k-points): 7 s on 4 vCPUs (AMD EPYC).", "Our DFT code, HSE06 single point with band energies (14 atoms, 32 k-points, bands at 2 k-points): 44 s on 16 vCPUs (AMD EPYC).", "Our DFT code, r²SCAN single point with band energies (14 atoms, 100 k-points, bands at 4 k-points): 11 s on 4 vCPUs (AMD EPYC).", "Our DFT code, r²SCAN DFPT Γ-point phonons, permittivity and Born charges with their ground state (14 atoms, 60 k-points, further k-points of its own for the field's response): 19 s on 16 vCPUs (AMD EPYC).", "pydefect, finite-size charge corrections, 13 runs: 2 to 3 s each on 4 vCPUs (AMD EPYC), summing to 35 s.", "Its runs, timed or not, include those on the perfect crystal, and the semilocal search for the defect's structures."]}}